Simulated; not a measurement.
{"formula": "Rb4CdV5O15Cl", "space_group": "P4", "property": "surface energy and band edges", "of": {"face": "(1 0 1)", "terminations": ["O (out of O2Cl), with O (out of RbO) at 1.14 Å, VO at 1.37 Å and O at 2.02 Å beneath it as cut", "O, with Rb (out of RbO) at 0.41 Å, O at 1.06 Å, Rb at 1.17 Å, VO at 1.31 Å, OCl (out of O2Cl) at 1.52 Å and V at 1.73 Å beneath it as cut"]}, "method": {"name": "r²SCAN on a slab", "program": "dft"}, "notes": ["The cut isn't flat, but goes round some atoms.", "The cut breaks 16.3 Rb–O (2.89 to 3.76 Å), 1.0 Cd–Cl (2.59 Å), 1.0 Cd–O (2.23 Å) and 1.0 V–O (1.87 Å) bonds per nm², for the two new faces together.", "The slab's two sides differ, so its energy and stress are their means, and any pair of numbers is in the order of the terminations.", "The slab is bare and stoichiometric. A learned potential (PET-OMat) chose its cut.", "The remaining notes are on the crystal's structure and ground state.", "In our tests on thirteen oxides of pentavalent V, the gap in r²SCAN was from 13% narrower than the measured one to 30% wider, and more often wider."], "caution": "Some of these results are doubtful; see the notes after them.", "values": {"mean_surface_energy_J_per_m2": null, "ionisation_energy_eV": null, "electron_affinity_eV": null}, "structure": {"cell": {"a": 9.14, "c": 5.579}, "sites": [["Rb", "4d", 0.164, 0.325, 0], ["Cd", "1a", 0, 0, 0.5659], ["V", "1b", 0.5, 0.5, 0.5464], ["V", "4d", 0.1426, 0.6175, 0.5212], ["O", "1b", 0.5, 0.5, 0.2626], ["O", "2c", 0, 0.5, 0.6338], ["O", "4d", 0.1135, 0.7865, 0.624], ["O", "4d", 0.1415, 0.6155, 0.2285], ["O", "4d", 0.3097, 0.5529, 0.6354], ["Cl", "1a", 0, 0, 0.1016]], "relaxed_in": "r²SCAN", "starting_structure": "a measured one from the Crystallography Open Database", "slab": {"atoms": 130, "thickness_A": 23.8, "surface_cell": {"a": 9.14, "b": 10.71, "gamma": 90.0}}}, "ground_state": {"method": "r²SCAN", "program": "dft", "energy_above_hull_meV_per_atom": 0, "magnetic_order": "none"}, "notes_on_the_results": {"notes": ["Those differ slightly, which adds to the error of any difference between the runs, and can by itself fail a check.", "As cut, the slab has an electric field inside, from a polar cut or from charge that passes between its sides, and it wasn't relaxed. Another termination of this face needn't have one. Such a field tilts a slab's levels, and makes its energy depend on its thickness. So its figures are unreliable, and none is given as a value."], "on_the_method": {"known_error": "None applies, since it gives no value."}}, "run_times": {"this_property": ["The learned potential PET-OMat, first guess at the structure, which DFT may not use (26 atoms): 13 s on 4 vCPUs (AMD EPYC).", "The learned potential PET-OMat, screening and relaxations of candidate slabs, 6 runs (at most 128 atoms): from 2.4 min (1 face) to 13 min (12 faces) on 16 vCPUs, summing to 33 min.", "r²SCAN single point, 2 runs (78 atoms, cell with vacuum): 10 min (9 k-points) and 37 min (36 k-points) on 16 vCPUs (Intel Xeon).", "r²SCAN single point, 6 runs (26 atoms): from 37 s (45 k-points) to 82 s (42 k-points) on 4 vCPUs (Intel Xeon), summing to 5.9 min.", "r²SCAN single point, 22 runs: from 47 s (78 atoms, 12 k-points, cell with vacuum) to 40 min (156 atoms, 24 k-points, cell with vacuum) on 16 vCPUs, summing to 3.4 h.", "r²SCAN single point with band energies, 2 runs (26 atoms, bands at 1 k-point): 22 s (16 k-points) and 36 s (36 k-points) on 4 vCPUs (Intel Xeon).", "HSE06 single point with band energies (26 atoms, 36 k-points, bands at 4 k-points): 89 s on 16 vCPUs (Intel Xeon).", "Together these used 76 vCPU-hours.", "These runs were for 9 cuts of its faces together."]}}